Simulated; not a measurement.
{"formula": "GaP", "space_group": "F-43m", "property": "a dopant's or impurity's charge states, levels and formation energy", "of": {"defect": "Al on Ga's site"}, "series": ["Guests on Ga's site in GaP (F-43m)", "Al on Ga's site in different crystals"], "results": {"r²SCAN": {"method": {"name": "r²SCAN supercell at one k-point, searched from several starting structures in PBEsol, corrected for its size, and set against HSE06's band edges, with the energies of the states that are stable or nearly so from a larger supercell of 128 atoms", "program": "VASP 6.6.1 for the supercells and the alignment of the band edges, and our DFT code for the host's permittivities, gap in HSE06 and competing phases, with our own scripts for the search, the relaxations and the size correction", "known_error": "As it's run here, against 16 measured levels of s and p elements on a site (12 in Si or Ge), this method was 0.09 eV off on average, or 7% of the gap (34% at worst), where guessing mid-gap is 31% off. That passed our mark. It gave no value for 2 more. The tests of the method as it's run here weren't blind: the calculation, and our rules for which values count, were refined after results on those cases had been seen, though nothing was fitted to them. Formation energies were checked only for 8 interstitial 3d metals in Si, and were 0.43 eV (16%) from measured ones on average, and mostly too low.", "formation_energies": "They are VASP's, all raised by 0.01 eV, which is our DFT code's difference from it on single points at a charge of 0, each with its own elements. That is because VASP's PAW files here are lighter."}, "values": {"host_band_gap_in_HSE06_eV": 2.26, "stable_charges": [0], "transition_levels": [], "formation_energy_with_fermi_level_at_valence_band_top_eV": {"0": 0.02}, "formation_energy_with_fermi_level_in_mid_gap_eV": 0.02, "growth_for_these_energies": {"favours_the_defect": "most", "chemical_potentials_from_elements_at_0_K_eV": {"Al": -0.44, "Ga": 0.0}, "in_equilibrium_with": ["solid AlP from the Materials Project"]}}, "bader_charges": {"method": "Bader's partition of r²SCAN's density in our DFT code, on VASP's structures and spins, in units of e. They are usually much smaller than formal charges.", "by_the_cell's_charge": {"0": {"guest": 2.22, "atom_that_it_replaces": 0.92, "nearest_neighbours": [{"element": "P", "count": 4, "mean_charge": -1.25, "in_the_perfect_crystal": -0.92}]}}}, "second_code": {"method": "Our DFT code repeated the stable states in r²SCAN as single points on VASP's structures and spins, with its own PAW files and its own energies of the elements. It then searched each for a lower electronic state, with the spin free and the atoms held. The structures, the band edges, any change in a larger supercell and any hydrogen-like estimate are taken from the first calculation, so those aren't checked.", "formation_energy_from_the_elements_in_mid_gap": {"VASP_eV": -0.42, "dft_eV": -0.42, "difference_as_percent": 1.6}, "search_by_charge": {"0": "It found no state more than 0.05 eV lower."}}}, "HSE06": {"method": {"name": "HSE06 supercell at one k-point, with the atoms relaxed from where r²SCAN left them after a search in PBEsol, and corrected for its size, with r²SCAN's changes of energy in a larger supercell of 128 atoms", "program": "Our DFT code, after the semilocal runs in VASP 6.6.1, with our own scripts for the search, the relaxations and the size correction", "known_error": "As it's run here, against 18 measured levels of s and p elements on a site (13 in Si or Ge), this method was 0.08 eV off on average, or 9% of the gap (36% at worst), and mostly too high, where guessing mid-gap is 32% off. That passed our mark. The tests of the method as it's run here weren't blind: the calculation, and our rules for which values count, were refined after results on those cases had been seen, though nothing was fitted to them."}, "values": {"host_band_gap_eV": 2.26, "stable_charges": [0], "transition_levels": []}}, "DD-RSH-CAM": {"method": {"name": "DD-RSH-CAM supercell at one k-point, with the atoms relaxed from where r²SCAN left them after a search in PBEsol, and corrected for its size, with r²SCAN's changes of energy in a larger supercell of 128 atoms", "program": "Our DFT code, after the semilocal runs in VASP 6.6.1, with our own scripts for the search, the relaxations and the size correction", "known_error": "As it's run here, against 16 measured levels of s and p elements on a site (13 in Si or Ge), this method was 0.10 eV off on average, or 10% of the gap (42% at worst), and mostly too high, where guessing mid-gap is 31% off. That passed our mark. It gave no value for 2 more. The tests of the method as it's run here weren't blind: the calculation, and our rules for which values count, were refined after results on those cases had been seen, though nothing was fitted to them."}, "values": {"host_band_gap_eV": 2.31, "stable_charges": [0], "transition_levels": []}}}, "agreement": "The functionals r²SCAN, HSE06 and DD-RSH-CAM agree that this defect stays neutral, with no donor or acceptor level. These results aren't independent: the hybrids start from r²SCAN's structures and spins, or from each other's, and try no other charge, and r²SCAN takes HSE06's band edges.", "formation_energy_from_the_elements_in_mid_gap": {"about": "The guest comes from its element at 0 K, and any atom that it replaces returns to its own, so no compound limits their chemical potentials. The Fermi level is in the middle of HSE06's gap, and each method has its own lowest charge there. The elements have r²SCAN's structures and magnetic orders in each method, but for weak moments and moves worth under 0.05 eV, and any change that r²SCAN found in a larger supercell is added in each. Unless it's noted otherwise, the r²SCAN and rev-vdW-DF2 values are VASP's, shifted by our DFT code's difference from it on single points in r²SCAN. The HSE06 value comes from the same code and supercells as its levels, with no dispersion forces. The rev-vdW-DF2 value comes from single points in VASP on r²SCAN's structures and spins, at each charge within 0.5 eV of the lowest in r²SCAN. HSE06's and rev-vdW-DF2's formation energies haven't been checked against measurements.", "r²SCAN": {"program": "VASP, shifted towards our DFT code", "charge": 0, "energy_eV": -0.42}, "HSE06": {"program": "our DFT code", "charge": 0, "energy_eV": -0.41, "by_charge_with_fermi_level_at_valence_band_top_eV": {"0": -0.41}}, "rev-vdW-DF2": {"program": "VASP, shifted towards our DFT code", "charge": 0, "energy_eV": -0.47}, "agreement": {"on_the_sign": "they agree", "spread_eV": 0.06, "spread_as_percent_of_the_mean_size": 14}}, "explaining_quantities": {"about": "These are for the first supercell, and the charges that came out stable, except those whose energy is only an estimate. Each functional relaxes from the last one's structure, and stops once it's predicted to gain under 8 meV more (16 in r²SCAN, after its first step), so distances may be a few hundredths of an Å off its own minimum, or still the last one's. One k-point can split bonds that should be equal, by as much as 6% for a soft centre in a narrow gap, and so a splitting of that size doesn't show a real distortion. A guest's move off its site may be false too. Orbitals are Kohn–Sham ones at the supercell's one k-point, which misses the band edges, and count from that functional's own valence-band top with no correction for the cell's charge, so they aren't transition levels. The nearest atoms needn't all be bonded.", "host_band_edges_on_r²SCAN's_structure_with_the_mean_potentials_aligned": {"r²SCAN": {"valence_band_top_eV": 0.0, "conduction_band_bottom_eV": 1.85}, "HSE06": {"valence_band_top_eV": -0.25, "conduction_band_bottom_eV": 2.01}}, "host_static_permittivity_in_r²SCAN_principal_values": [11.4, 11.4, 11.4], "r²SCAN": {"moments_and_shares": "within VASP's atomic spheres", "nearest_atoms_of_the_replaced_atom_Å": {"P": [2.36, 2.36, 2.36, 2.36]}, "by_charge": {"0": {"no_atom_moved_in_this_functional": true, "nearest_atoms_Å": {"P": [2.35, 2.35, 2.35, 2.36]}, "guest_off_its_site_Å": 0.01, "largest_move_of_a_host_atom_Å": 0.01, "the_cell's_moment_μB": 0, "highest_filled_orbital": {"eV": -0.13, "percent_on_the_guest": 0}, "lowest_empty_orbital": {"eV": 2.24, "percent_on_the_guest": 1}}}}, "HSE06": {"moments_and_shares": "Hirshfeld's and Voronoi's, in our DFT code", "nearest_atoms_of_the_replaced_atom_Å": {"P": [2.36, 2.36, 2.36, 2.36]}, "by_charge": {"0": {"no_atom_moved_in_this_functional": true, "nearest_atoms_Å": {"P": [2.35, 2.35, 2.35, 2.36]}, "guest_off_its_site_Å": 0.01, "largest_move_of_a_host_atom_Å": 0.01, "the_cell's_moment_μB": 0, "highest_filled_orbital": {"eV": -0.19, "percent_on_the_guest": 1}, "lowest_empty_orbital": {"eV": 2.67, "percent_on_the_guest": 2}}}}, "DD-RSH-CAM": {"moments_and_shares": "Hirshfeld's and Voronoi's, in our DFT code", "nearest_atoms_of_the_replaced_atom_Å": {"P": [2.36, 2.36, 2.36, 2.36]}, "by_charge": {"0": {"no_atom_moved_in_this_functional": true, "nearest_atoms_Å": {"P": [2.35, 2.35, 2.35, 2.36]}, "guest_off_its_site_Å": 0.01, "largest_move_of_a_host_atom_Å": 0.01, "the_cell's_moment_μB": 0, "highest_filled_orbital": {"eV": -0.18, "percent_on_the_guest": 1}, "lowest_empty_orbital": {"eV": 2.73, "percent_on_the_guest": 2}}}}}, "structure": {"host": {"relaxed_in": "r²SCAN", "relaxed_by": "our DFT code", "cell": {"a": 5.452}, "sites": [["Ga", "4a", 0, 0, 0], ["P", "4c", 0.25, 0.25, 0.25]], "starting_structure": "a measured one from the Crystallography Open Database"}, "defect_in_r²SCAN": {"supercell_vectors_Å": [[-8.178, 0.0, 8.178], [0.0, 8.178, 8.178], [-8.178, 8.178, 0.0]], "the_16_nearest_atoms_from_the_guest_by_charge_Å": {"0": [["P", 1.36, -1.35, -1.36], ["P", -1.35, 1.37, -1.35], ["P", -1.36, -1.35, 1.36], ["P", 1.36, 1.37, 1.36], ["Ga", 0.0, -2.71, 2.73], ["Ga", 2.73, -2.71, 0.0], ["Ga", -2.73, -2.71, 0.0], ["Ga", 0.0, -2.71, -2.73], ["Ga", -2.72, 0.02, -2.73], ["Ga", -2.73, 0.02, 2.73], ["Ga", 2.73, 0.02, 2.72], ["Ga", 2.73, 0.02, -2.73], ["Ga", -2.72, 2.74, 0.0], ["Ga", 0.0, 2.74, -2.72], ["Ga", 0.0, 2.74, 2.73], ["Ga", 2.73, 2.74, 0.0]]}}}, "notes": {"on all the methods": ["Charges from +2 to −2 were calculated, in a supercell of 54 atoms whose images lie 11.6 Å apart. There, at one mean-value k-point, away from Γ, VASP relaxed 20 defect structures with PBEsol, and then, with r²SCAN, the best at each charge that the defect held. A relaxation stops, often at its first step in the second functional, once it is predicted to gain under 4 meV more in the first or 8 meV in the second (16 after its first step), and that gain is counted. One that runs out of steps may have up to 50 meV left. The size correction (after Kumagai and Oba) uses a static permittivity of 11.4. Of the structures in PBEsol, 4 began from random distortions, at a charge of 0. Where PBEsol left other forms near the best there, the lowest few were relaxed in r²SCAN too. That stage found no clearly lower state that is counted.", "At a charge of 0, it has 4 P at 2.35 Å, where Ga had 4 P at 2.36 Å.", "An electron that might trap itself beside it wasn't sought.", "Only the nearest neighbours are listed, so longer bonds may be left out.", "Every value leaves out spin–orbit coupling, which in r²SCAN narrows the host's gap by 0.03 eV (1%).", "The host was relaxed with its symmetry kept. On a coarser k-mesh that both codes took, VASP's gap with the supercell's PAW files differs from our DFT code's in HSE06 by +0.000 eV (+0.0%), and in DD-RSH-CAM by +0.011 eV (+0.5%).", "DD-RSH-CAM's share of exact exchange comes from the electronic permittivity in r²SCAN, and wasn't made self-consistent. Fitted to the screening in the random-phase approximation on r²SCAN's bands, its inverse range is 1.25 Å⁻¹.", "The search can still miss a lower structure. In 91 settled defects of a random sample, twelve further random starting structures at each charge that they held lowered the least energy at some Fermi level by over 0.1 eV in 11, in r²SCAN's first supercell. The median of those falls was 0.4 eV (17% of the gap), and the largest 1.9 eV. Counting unstable charges too, 27 of 424 states fell by over 0.1 eV. This record's values include no such further random structures.", "To scale any error here, 0.1 eV is 4.4% of this crystal's gap in HSE06. The tests and other runs of ours that the methods' notes cite mostly used earlier builds of the programs."], "on r²SCAN": ["Aligned by the mean electrostatic potential, HSE06's valence-band top lies 0.25 eV below r²SCAN's, and its conduction-band bottom 0.16 eV above r²SCAN's, whose gap is 1.85 eV with the supercell's settings. Unless it is said below, a deep level stays put while those edges move, so its depth changes by that edge's shift.", "With r²SCAN, VASP also relaxed the states that are stable or nearly so in a larger supercell, of 128 atoms whose images lie 15.4 Å apart, and corrected them likewise. That changed their energies by 0.00 eV at 0. The results include those changes, while the structures are the first cell's. Any other charge takes the change of the nearest one that was repeated. Counting from the valence-band top, the first cell alone gave no level in the gap.", "The defect is neutral at every Fermi level, with no level in the gap.", "With the Fermi level at the valence-band top, the formation energy is 2.00 eV at a charge of +2. By these runs that charge is never stable, and in a larger cell the defect may not keep it.", "The chemical potentials rest on energies at 0 K in r²SCAN, by our DFT code, of the elements, the host and any competing phases, each relaxed within its symmetry and searched for lower magnetic states in small cells. Those phases were picked from lists of known and predicted crystals by earlier calculations and learned potentials' estimates, so one may have been missed. Unmeasured cells that seem to be only the host with a little of the guest weren't counted.", "The formation energy depends only on the difference between the two chemical potentials, and other pairs may give the same."], "on HSE06": ["Our DFT code then relaxed the perfect cell and two of the defect's structures in HSE06, on the same lattice. The perfect cell's atoms hardly moved. The valence-band top is the perfect cell's highest level, moved by HSE06's step from its k-point to the true top, and the gap of 2.3 eV is HSE06's by our DFT code.", "At each structure's end our DFT code searched for a lower electronic state, with the net spin free. The atoms were held in that search, so it can miss a state that is lower only once they have moved. For the states that count it found none more than 0.03 eV lower.", "With r²SCAN, VASP also relaxed the states that are stable or nearly so in a larger supercell, of 128 atoms whose images lie 15.4 Å apart, and corrected them likewise. That changed their energies by 0.00 eV at 0. HSE06 wasn't run in that cell, and its energies at those charges are given the same changes. Any other charge takes the change of the nearest one that was repeated.", "The defect is neutral at every Fermi level, with no level found in the gap. No positive state was found to be stable in the gap. No negative state was found to be stable in the gap.", "Counting from the valence-band top, the study from r²SCAN's energies, in the same gap, has no level in the gap.", "The defect's own relaxation in HSE06 gained 0.00 eV at +2 and 0.00 eV at 0."], "on DD-RSH-CAM": ["Our DFT code then relaxed the perfect cell and two of the defect's structures in DD-RSH-CAM, on the same lattice. The perfect cell's atoms hardly moved. The valence-band top is the perfect cell's highest level, moved by DD-RSH-CAM's step from its k-point to the true top, and the gap of 2.3 eV is DD-RSH-CAM's by our DFT code. DD-RSH-CAM's share of exact exchange falls from 100% at short range to 11% at long range, which is the inverse of the crystal's electronic permittivity, and is half way between at 0.4 Å.", "At each structure's end our DFT code searched for a lower electronic state, with the net spin free. The atoms were held in that search, so it can miss a state that is lower only once they have moved. For the states that count it found none more than 0.03 eV lower.", "With r²SCAN, VASP also relaxed the states that are stable or nearly so in a larger supercell, of 128 atoms whose images lie 15.4 Å apart, and corrected them likewise. That changed their energies by 0.00 eV at 0. DD-RSH-CAM wasn't run in that cell, and its energies at those charges are given the same changes. Any other charge takes the change of the nearest one that was repeated.", "The defect is neutral at every Fermi level, with no level found in the gap. No positive state was found to be stable in the gap. No negative state was found to be stable in the gap.", "Counting from the valence-band top, the study from r²SCAN's energies, in HSE06's gap of 2.3 eV, has no level in the gap.", "The defect's own relaxation in DD-RSH-CAM gained 0.01 eV at +2 and 0.00 eV at 0."]}, "run_times": ["HSE06 single point, with a search for lower states, in our DFT code (54 atoms): 87 s on 8 vCPUs (AMD EPYC).", "HSE06 relaxation, with a search for lower states, in our DFT code, 3 runs (54 atoms): 44 to 563 s each on 8 vCPUs (AMD EPYC, Intel Xeon).", "HSE06 band edges of the host in our DFT code (2 atoms): 6 s on 16 vCPUs (AMD EPYC).", "DD-RSH-CAM single point, with a search for lower states, in our DFT code (54 atoms): 125 s on 8 vCPUs (AMD EPYC).", "DD-RSH-CAM relaxation, with a search for lower states, in our DFT code, 3 runs (54 atoms): 57 to 648 s each on 8 vCPUs (AMD EPYC, Intel Xeon).", "DD-RSH-CAM band edges of the host in our DFT code (2 atoms): 6 s on 16 vCPUs (AMD EPYC).", "HSE06 single point of a reference in our DFT code, 2 runs (1 to 4 atoms): 11 to 23 s each on 8 vCPUs (AMD EPYC).", "r²SCAN single point, with a search for lower states, in our DFT code, 2 runs (54 atoms): 28 to 53 s each on 8 vCPUs (AMD EPYC, Intel Xeon).", "r²SCAN single point of a reference in our DFT code, 2 runs (1 to 4 atoms): 6 to 7 s each on 8 vCPUs (AMD EPYC, Intel Xeon)."]}